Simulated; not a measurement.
{"formula": "Sr4RhO6", "space_group": "R-3c", "property": "relaxed structure and formation energy", "method": {"name": "r²SCAN", "program": "dft", "known_error": "On oxides and halides in our tests, it missed measured formation enthalpies by 0.07 eV per atom and volumes by 1% on average. Its competing phases and elements may have used any of our builds. Put on one zero, their energies agreed within 0.13 meV per atom in nine of ten, but about one magnetic run in fifty ended in another state."}, "notes": ["A learned potential took the relaxation's first steps, and DFT finished it. No distortion of lower symmetry was looked for, except any that an order of spins or orbitals brings, so the crystal may be unstable against one.", "The hull is built from a list of measured and predicted phases of these elements, in the same method. Most of those were relaxed by a learned potential and then loosely by DFT, which in a few left the potential's cell as it was.", "In our tests the cohesive energies of 22 transition metals missed by 0.4 eV per atom on average, and a compound carries its elements' errors in proportion.", "A label such as Sr1 counts that element's sites, in the structure's order.", "The formation energy is relative to fcc Sr (ferromagnetic in r²SCAN, unlike the real metal; the moments lower that metal by about 8 meV per Sr atom), fcc Rh and O₂ molecules.", "Our list of phases has no other structure of this formula, so none was compared.", "The calculation leaves out spin–orbit coupling, which is strong on Rh, and can change or remove the moments, and with them the order and any gap.", "r²SCAN can choose the wrong magnetic order, or give one to a crystal that really has none."], "caution": "Some of these results are doubtful; see the notes after them.", "structure": {"cell": {"a": 9.725, "c": 11.852}, "sites": [["Sr", "6a", 0, 0, 0.25], ["Sr", "18e", 0.3677, 0, 0.25], ["Rh", "6b", 0, 0, 0], ["O", "36f", 0.0267, 0.1842, 0.4009]], "relaxed_in": "r²SCAN", "before_relaxation": {"source": "a calculated one from the Materials Project", "space_group": "R-3c", "cell": {"a": 9.729, "c": 11.874}, "sites": [["Sr", "6a", 0, 0, 0.25], ["Sr", "18e", 0.3675, 0, 0.25], ["Rh", "6b", 0, 0, 0], ["O", "36f", 0.0272, 0.1846, 0.401]]}}, "values": {"formation_energy_eV_per_atom": -2.512, "energy_above_hull_meV_per_atom": 0, "cohesive_energy_eV_per_atom": 5.21, "band_gap_eV": 0.11, "gap_is_direct": false, "least_direct_gap_eV": 0.12, "density_g_per_cm3": 5.64, "volume_Å3_per_atom": 14.71, "magnetic_order": "ferromagnetic", "kind_of_order_is_decided_in_this_method": false, "net_moment_μB_per_formula_unit": 1.0, "dimensions_of_bonding": 3, "is_polar": false, "nearest_neighbours_Å": {"Rh–O": 2.05, "Sr–O": 2.45}, "neighbours": {"Sr1": "6 O at 2.45 Å [distorted SrO₆ trigonal prism]", "Sr2": "8 O at 2.58 to 2.75 Å", "Rh": "6 O at 2.05 Å [RhO₆ octahedron]", "O": "1 Rh at 2.05 Å and 5 Sr at 2.45 to 2.75 Å"}, "shortest_distances_of_other_pairs_Å": {"Sr–Rh": 2.96, "Sr–Sr": 3.58}, "lowest_mixture_of_other_formulas": [{"formula": "Sr2RhO4", "space_group": "I4_1/acd", "share_of_atoms": 0.636, "formation_energy_eV_per_atom": -2.217, "structure_is_from": "the Materials Project"}, {"formula": "SrO", "space_group": "Fm-3m", "share_of_atoms": 0.364, "formation_energy_eV_per_atom": -2.976, "structure_is_from": "the Materials Project"}], "energy_above_that_mixture_meV_per_atom": -19}, "measured": ["The measured magnetic order is antiferromagnetic, at 3 K, by neutron diffraction, on a polycrystal (Calder et al., arXiv:1511.09431, 2015).", "The measured ordered moment of its Rh atoms is 0.66 μB, at 3 K, by neutron diffraction, on a polycrystal (Calder et al., arXiv:1511.09431, 2015).", "The measured Néel temperature is 7.4 ± 0.5 K, by neutron diffraction, on a polycrystal (Calder et al., arXiv:1511.09431, 2015).", "A real order can be non-collinear, or repeat over a longer distance than any of the few arrangements that are calculated.", "An ordered moment that is measured by neutrons includes the orbital part, and in an antiferromagnet is lowered by zero-point fluctuations of the spins, while a calculated one is the spin within a sphere."], "notes_on_the_results": {"notes": ["Through its 6 O, Sr1 shares faces with 2 Rh, edges with 9 Sr, and corners with 6 Sr (Sr–O–Sr 170°). Through its 8 O, Sr2 shares faces with 4 Sr and 2 Rh, edges with 7 Sr, and corners with 6 Sr and 2 Rh. Through its 6 O, Rh shares faces with 8 Sr, and corners with 6 Sr.", "The relaxed crystal is itself among the listed phases, one from the Materials Project, and the Materials Project or the COD lists a sample in its space group.", "The magnetic order is undecided, since the lowest states are too close to rank with confidence.", "A distortion to a lower symmetry strains the crystal by up to 0.8% and shifts atoms by up to 0.04 Å, which is averaged out in the structure that is given. Before that averaging, Rh has 6 O (2 at 2.02, 2 at 2.04 and 2 at 2.08 Å).", "The band gap is indirect, from a point near k = (0, 0.68, 0.38) to Γ. Both edges of the gap belong to the minority spin. The least direct gap within one spin lies at Γ. Here k is in the reciprocal axes of the conventional cell.", "Without a U, the gap in r²SCAN of a compound with moments on an open d shell can be several times too narrow."]}, "run_times": {"relaxation_and_ground_state": ["r²SCAN single point, 3 runs (22 atoms): from 11 s (108 k-points, light settings) to 15 s (54 k-points, spin-polarised, light settings) on 4 vCPUs (AMD EPYC), summing to 39 s.", "r²SCAN single point, 21 runs (spin-polarised): from 8 s (22 atoms, 100 k-points, light settings) to 57 s (44 atoms, 64 k-points, light settings) on 16 vCPUs (AMD EPYC), summing to 7.5 min.", "r²SCAN relaxation, 4 runs (spin-polarised): from 17 s (22 atoms, 128 k-points, 5 steps) to 48 s (44 atoms, 36 k-points, 6 steps) on 16 vCPUs (AMD EPYC), summing to 2.2 min.", "r²SCAN single point with band energies, 3 runs (22 atoms, 128 k-points, spin-polarised): from 16 s (bands at 11 k-points) to 45 s (bands at 130 k-points) on 16 vCPUs (AMD EPYC), summing to 86 s.", "Together these used 3.0 vCPU-hours."]}}